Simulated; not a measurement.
{"formula": "La6Ge3Se14", "space_group": "P3", "property": "refractive index and optical absorption", "method": {"name": "r²SCAN+rVV10 by independent particles, moved to HSE06's gap, without excitons, local fields, phonons or spin–orbit coupling", "program": "dft", "known_error": "In our tests on 54 crystals with direct gaps over 1.2 eV, it missed the refractive index measured below the gap by 3% on average, while Abbe numbers were about a quarter too high, and absorption near the edge was often only half the measured."}, "notes": ["r²SCAN+rVV10 misplaces the f levels of La, so the transitions from or to them are unreliable.", "The onsets share the error of HSE06's gap. In our tests on 150 semiconductors to which it gave 1 to 4 eV, HSE06 missed the measured gap by 0.3 eV on average, and was up to about 1 eV too narrow in ionic ones.", "Coordinates of k are in the reciprocal axes of the conventional cell.", "The remaining notes are on the crystal's structure and ground state.", "The gap in r²SCAN+rVV10 is typically 20 to 30% too narrow, by our tests."], "caution": "Some of these results are doubtful; see the notes after them.", "values": {"refractive_index_at_long_wavelengths": 2.87, "electronic_permittivity": 8.22, "refractive_index_at_589_nm": 3.2, "refractive_index_at_589_nm_by_polarisation": {"across c": 3.18, "along c": 3.24}, "birefringence_at_long_wavelengths": 0.001, "birefringence_at_589_nm": 0.059, "abbe_number": null, "onset_of_direct_absorption_at_1_per_μm_eV": 1.91, "onset_above_band_gap_eV": 0.13, "onset_of_direct_absorption_at_10_per_μm_eV": 2.77, "direct_absorption_at_589_nm_per_μm": 1.9, "efficiency_of_an_ideal_solar_cell_0.5_μm_thick_by_direct_absorption_percent": 20.7}, "structure": {"cell": {"a": 10.781, "c": 6.103}, "sites": [["La", "3d", 0.0237, 0.4615, 0], ["La", "3d", 0.308, 0.2038, 0.5063], ["Ge", "1a", 0, 0, 0.0924], ["Ge", "1b", "1/3", "2/3", 0.5847], ["Ge", "1c", "2/3", "1/3", 0.2423], ["Se", "1a", 0, 0, 0.7119], ["Se", "1b", "1/3", "2/3", 0.2049], ["Se", "3d", 0.0835, 0.2312, 0.2436], ["Se", "3d", 0.1857, 0.75, 0.7382], ["Se", "3d", 0.4103, 0.2423, 0.9922], ["Se", "3d", 0.5056, 0.0796, 0.4815]], "relaxed_in": "r²SCAN+rVV10", "starting_structure": "a guess, made by putting other elements into another crystal's structure, and relaxing or resizing it with learned potentials"}, "ground_state": {"method": "r²SCAN+rVV10", "program": "dft", "energy_above_hull_meV_per_atom": 0, "magnetic_order": "none"}, "notes_on_the_results": {"notes": ["Every transition is moved up by 0.47 eV, which makes the least direct gap 1.91 eV, as in HSE06. The band gap in HSE06 is 1.78 eV, and without phonons nothing is absorbed between the two.", "The transition across r²SCAN+rVV10's least direct gap, at a point near k = (0.31, 0.31, 0.47), is weak: its Kane energy 2|p|²/m is 0.12 eV, as a mean over polarisations (0.17 across c and 0.00 along c). The first transition at that point whose mean Kane energy is 1 eV or more lies 2.00 eV higher.", "The polarisations' onsets lie close together: their spread, from where one reaches 1 per μm to where all do, is 0.06 eV.", "Up to 9 eV, the mean ε₂, smoothed by 0.1 eV, has peaks of 0.75 at 2.3 eV and 12 at 5.7 eV.", "Light of 589 nm lies above the direct gap, so the index there is the real part of a complex one, which we haven't tested and which can change fast with the wavelength. The mean index rises by 0.3039 from 656 to 486 nm, for an Abbe number of 7.2, which doesn't count, since the crystal absorbs at or near those wavelengths.", "Sunlight (AM1.5G) offers 20.2 mA/cm² above the band gap of 1.78 eV, of which a film 500 nm thick on a mirror, with no reflection at its front, absorbs 15.2 by direct transitions. With only the radiative loss of a perfect absorber with that gap, a film's efficiency would be 20.7%."]}, "run_times": {"this_property": ["HSE06 single point with band energies (23 atoms, 36 k-points, bands at 7 k-points): 2.6 min on 32 vCPUs (Intel Xeon).", "r²SCAN+rVV10 single point with independent-particle optics (23 atoms, 36 k-points, 348 bands, k·p interpolation between the k-points): 2.1 min on 16 vCPUs (Intel Xeon).", "r²SCAN+rVV10 single point with independent-particle optics (23 atoms, 36 k-points, 1 k-point for the optics, 107 empty bands): 49 s on 16 vCPUs (Intel Xeon).", "Together these used 2.2 vCPU-hours."]}}